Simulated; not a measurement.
{"material": "amorphous SiO₂/largely crystalline HfO₂ with an oxide layer of 75% Mg and 25% Ta", "family": "dipole layers between amorphous silica and largely crystalline hafnia", "design": {"dopant": "Mg", "codopant": "Ta", "share": 25}, "added_cations_1e14_per_cm2": {"Mg": 5.44, "Ta": 1.81}, "method": "Learned potentials made this structure. NEP89 quenched the two films, and PET-MAD relaxed them, and then, with every mass set to 25 u, melted the middle of the stack at 5000 K, held it at 3200 K for 4.5 ps, cooled it to 1400 K in 9 ps and then to 100 K, and relaxed it. r²SCAN at 500 eV (PAW, Γ point, dipole correction) then relaxed it for up to 12 steps, towards 0.12 eV/Å. Atoms tagged 0 stayed where the potentials put them, and those tagged 2 moved as one body. The undoped stacks' and crystalline oxides' values were calculated beforehand in the DFT code, with the same PAW files. A threshold shift is the vacuum step of a blank, which is the same stack with a layer of HfO₂, less this stack's.", "check_against_measurements": "This method missed its check: for six elements, differences between mean shifts were 0.32 V off, where 0.25 was allowed and predicting no change gives 0.44. That supports a large change's direction, and not its size. The other quantities are unchecked.", "limits": "There is no silicon channel, gate metal or fixed charge, and the layer was put at the interface by hand. The potentials have no explicit long-range electrostatics. PET-MAD's energies favour large dipoles more than r²SCAN's do, so it probably exaggerates differences between layers. The slab's free faces can set its gap. The melt's height is fixed by an assumed volume for each oxide, which the added thickness mostly repeats.", "note": "This is one small glass. Its step scatters from glass to glass by 0.6 to 1.2 V, depending on the layer, so only the mean of many is a prediction. A state's shares are as the DFT code divides it among the atoms, and another division would give other shares.", "zero_of_the_shifts": "The blank only adds HfO₂ to HfO₂, which should shift nothing, yet its vacuum step lies 0.26 ± 0.05 V from that of the stack with no layer, for an unknown cause. So the zero of these shifts is unsure by about that much, and those from the blank were mostly more negative than the measured ones.", "threshold_shift_of_all_cells_V": {"mean": -0.267, "standard_error": 0.081, "cells": 128, "mean_from_the_stack_with_no_layer": -0.003}, "r2SCAN": {"vacuum_step_hafnia_less_silica_eV": -1.282, "slab_gap_eV": 4.07, "highest_filled_state_shares": {"O": 0.94, "Si": 0.0, "Hf": 0.06, "Mg": 0.0, "Ta": 0.0}, "lowest_empty_state_shares": {"O": 0.35, "Si": 0.0, "Hf": 0.35, "Mg": 0.02, "Ta": 0.27}, "threshold_shift_V": -0.543, "largest_force_left_eV_per_angstrom": 0.173, "dopants": {"Mg": {"effective_coordination_number": 4.15, "oxygen_bond_angstrom": 2.022, "share_of_its_oxygens_on_Si": 0.27, "share_of_its_oxygens_on_Hf": 0.73}, "Ta": {"effective_coordination_number": 5.06, "oxygen_bond_angstrom": 1.962, "share_of_its_oxygens_on_Si": 0.18, "share_of_its_oxygens_on_Hf": 0.73}}, "Si_O_Si_bridges": 43, "oxygens_on_one_Si": 10, "O_O_bonds": 0}, "structure_from_the_learned_potentials": {"cell_angstrom": [10.5, 10.5, 28.0], "elements": "O Si O O O O O O Si Si O O O Si O O O Si O O Si O O O Si Si O Si Si Si Si O O O O O O Si Si O Si O Si O O O O O Si Si O O O Si O O O Si O O Si O Si O O Si Si O O O O O Hf O O O Hf O O O O O O O O O Hf O Hf O O O O O O O Hf O O O O O Hf O Hf O O O Hf O Hf Hf Hf O O O Hf O Hf Hf O O O Hf Hf O Hf O Hf O O Hf O O O Hf O Hf Hf Hf O Hf O O O O Mg O O Mg Mg O O Mg O Mg O Ta O Ta Mg O O", "tags": "1100001100011111010100011011000110001000100101011100010010010101011010002121112222112222121221221112211112122222121211112112212221221111121221111111111111111111111", "positions_angstrom": [[9.273, 4.502, 12.444], [0.867, 0.985, 9.128], [7.84, 9.416, 5.534], [8.157, 5.403, 7.324], [1.144, 0.239, 5.781], [3.814, 4.537, 5.522], [7.044, 8.819, 10.021], [6.7, 0.877, 9.599], [5.002, 1.686, 6.057], [2.759, 5.348, 6.484], [5.724, 2.92, 5.311], [6.463, 2.591, 12.557], [3.221, 1.392, 11.008], [5.97, 3.7, 11.505], [4.847, 4.654, 12.215], [4.909, 7.41, 12.417], [7.448, 3.324, 8.832], [8.664, 5.285, 11.179], [1.737, 1.59, 7.903], [2.091, 3.982, 11.192], [8.158, 5.497, 5.696], [0.932, 2.723, 5.583], [3.029, 6.828, 5.903], [9.277, 4.972, 9.693], [8.323, 8.379, 10.902], [9.995, 9.21, 8.587], [9.787, 8.596, 10.085], [1.913, 2.364, 11.399], [6.322, 9.556, 6.1], [4.019, 7.942, 6.518], [8.679, 4.283, 8.374], [4.91, 5.947, 9.989], [8.287, 6.864, 11.364], [1.177, 5.092, 6.383], [6.14, 9.698, 7.718], [0.122, 8.522, 5.538], [8.524, 9.33, 12.172], [4.744, 5.787, 8.38], [5.435, 4.437, 5.765], [9.903, 0.354, 8.636], [4.453, 6.087, 11.568], [5.652, 0.36, 5.44], [0.051, 3.935, 6.161], [2.847, 6.318, 11.908], [9.838, 3.474, 7.556], [5.34, 3.03, 10.144], [8.956, 8.503, 7.574], [1.757, 10.257, 9.785], [3.147, 10.306, 10.648], [6.212, 2.3, 8.984], [4.578, 7.365, 7.955], [5.369, 8.294, 5.686], [9.338, 4.465, 5.207], [6.615, 2.44, 14.189], [8.583, 6.984, 5.296], [2.973, 9.179, 6.428], [0.7, 2.034, 10.321], [1.333, 9.26, 6.385], [5.412, 1.902, 7.602], [1.226, 4.86, 13.565], [9.041, 8.372, 5.952], [7.156, 4.678, 11.088], [1.845, 1.586, 6.283], [3.971, 9.578, 14.366], [5.596, 4.886, 7.327], [1.512, 5.281, 12.011], [6.066, 9.913, 9.319], [3.397, 1.702, 5.874], [4.534, 9.862, 9.893], [3.217, 5.222, 8.067], [0.969, 8.95, 7.941], [6.674, 5.241, 5.066], [6.579, 7.777, 22.507], [1.298, 1.424, 17.724], [0.035, 6.039, 22.881], [9.433, 0.866, 16.824], [8.622, 10.257, 13.877], [9.452, 2.418, 19.252], [2.477, 9.535, 22.928], [5.282, 9.526, 22.877], [2.796, 4.279, 21.104], [0.076, 4.29, 20.917], [4.002, 2.575, 19.238], [3.964, 4.333, 17.09], [2.478, 6.029, 22.922], [8.052, 0.78, 21.116], [6.578, 0.778, 22.504], [7.724, 9.531, 22.934], [10.276, 4.175, 18.783], [0.082, 0.782, 20.92], [1.526, 4.103, 18.017], [0.028, 2.542, 22.871], [2.801, 0.78, 21.113], [3.422, 6.755, 14.859], [5.332, 7.772, 20.919], [8.054, 7.784, 21.123], [3.391, 6.29, 16.761], [6.853, 5.955, 19.36], [2.496, 1.896, 15.561], [5.325, 4.276, 20.911], [2.472, 2.534, 22.923], [9.55, 7.727, 17.315], [8.457, 9.566, 17.334], [9.441, 9.485, 19.156], [5.412, 0.968, 18.762], [0.084, 7.796, 20.928], [1.569, 9.389, 18.93], [8.048, 4.286, 21.111], [3.916, 6.029, 21.394], [7.719, 2.531, 22.922], [9.166, 6.034, 21.407], [1.328, 4.283, 22.5], [0.294, 7.791, 15.474], [5.331, 0.773, 20.916], [4.098, 0.797, 17.248], [5.281, 6.022, 22.873], [5.389, 7.696, 18.809], [7.072, 0.399, 17.851], [0.381, 7.889, 18.835], [7.939, 6.204, 17.71], [5.277, 2.53, 22.87], [8.777, 4.354, 17.416], [0.204, 2.989, 15.339], [1.334, 7.784, 22.511], [1.328, 0.783, 22.505], [4.073, 6.097, 19.187], [3.917, 9.53, 21.399], [7.724, 6.028, 22.932], [9.161, 2.535, 21.397], [7.068, 8.18, 17.814], [0.034, 9.542, 22.892], [3.912, 2.53, 21.393], [8.927, 8.964, 15.322], [1.185, 9.709, 16.093], [4.567, 9.562, 19.278], [9.578, 4.358, 14.373], [7.811, 3.414, 14.734], [6.574, 4.279, 22.499], [2.863, 2.662, 17.521], [9.17, 9.535, 21.411], [2.802, 7.782, 21.116], [5.426, 4.503, 18.671], [1.342, 8.058, 13.705], [9.621, 6.076, 19.258], [7.14, 0.875, 14.38], [4.102, 8.036, 17.278], [0.961, 8.096, 11.613], [10.311, 0.595, 14.145], [5.201, 2.481, 14.904], [2.951, 9.649, 17.607], [4.215, 0.879, 15.192], [5.99, 5.848, 17.136], [9.678, 6.172, 15.136], [0.248, 0.559, 19.028], [0.418, 6.258, 11.384], [8.145, 2.299, 17.63], [2.76, 9.166, 11.773], [0.622, 1.07, 15.82], [1.486, 7.01, 17.088], [3.384, 8.116, 13.488], [1.967, 3.23, 14.246], [6.433, 2.802, 18.446], [1.626, 2.017, 12.892]]}, "structure_after_r2SCAN": {"cell_angstrom": [10.5, 10.5, 28.0], "elements": "O Si O O O O O O Si Si O O O Si O O O Si O O Si O O O Si Si O Si Si Si Si O O O O O O Si Si O Si O Si O O O O O Si Si O O O Si O O O Si O O Si O Si O O Si Si O O O O O Hf O O O Hf O O O O O O O O O Hf O Hf O O O O O O O Hf O O O O O Hf O Hf O O O Hf O Hf Hf Hf O O O Hf O Hf Hf O O O Hf Hf O Hf O Hf O O Hf O O O Hf O Hf Hf Hf O Hf O O O O Mg O O Mg Mg O O Mg O Mg O Ta O Ta Mg O O", "tags": "1100001100011111010100011011000110001000100101011100010010010101011010002121112222112222121221221112211112122222121211112112212221221111121221111111111111111111111", "positions_angstrom": [[9.336, 4.662, 12.43], [0.858, 0.993, 9.135], [7.84, 9.416, 5.534], [8.157, 5.403, 7.324], [1.144, 0.239, 5.781], [3.814, 4.537, 5.522], [7.046, 8.828, 10.021], [6.744, 0.882, 9.588], [5.002, 1.686, 6.057], [2.759, 5.348, 6.484], [5.724, 2.92, 5.311], [6.583, 2.626, 12.567], [3.255, 1.498, 10.721], [6.002, 3.694, 11.519], [4.847, 4.631, 12.212], [5.056, 7.384, 12.406], [7.448, 3.324, 8.832], [8.636, 5.334, 11.163], [1.737, 1.59, 7.903], [2.091, 4.115, 10.98], [8.158, 5.497, 5.696], [0.932, 2.723, 5.583], [3.029, 6.828, 5.903], [9.259, 4.991, 9.693], [8.344, 8.418, 10.887], [9.995, 9.21, 8.587], [9.79, 8.612, 10.067], [2.016, 2.497, 11.244], [6.322, 9.556, 6.1], [4.019, 7.942, 6.518], [8.679, 4.283, 8.374], [4.981, 5.93, 9.973], [8.294, 6.913, 11.362], [1.177, 5.092, 6.383], [6.14, 9.698, 7.718], [0.122, 8.522, 5.538], [8.584, 9.424, 12.102], [4.744, 5.787, 8.38], [5.435, 4.437, 5.765], [9.903, 0.354, 8.636], [4.548, 6.088, 11.548], [5.652, 0.36, 5.44], [0.051, 3.935, 6.161], [2.96, 6.398, 11.824], [9.838, 3.474, 7.556], [5.377, 3.016, 10.167], [8.956, 8.503, 7.574], [1.711, 10.24, 9.841], [3.196, 10.382, 10.565], [6.221, 2.294, 8.98], [4.578, 7.365, 7.955], [5.369, 8.294, 5.686], [9.338, 4.465, 5.207], [6.85, 2.499, 14.195], [8.583, 6.984, 5.296], [2.973, 9.179, 6.428], [0.705, 2.061, 10.32], [1.333, 9.26, 6.385], [5.412, 1.902, 7.602], [1.282, 5.028, 13.374], [9.041, 8.372, 5.952], [7.141, 4.724, 11.1], [1.845, 1.586, 6.283], [4.157, 9.59, 14.31], [5.596, 4.886, 7.327], [1.573, 5.432, 11.818], [6.094, 9.928, 9.302], [3.397, 1.702, 5.874], [4.543, 9.906, 9.783], [3.217, 5.222, 8.067], [0.969, 8.95, 7.941], [6.674, 5.241, 5.066], [7.034, 7.964, 22.243], [1.491, 2.181, 17.594], [0.49, 6.226, 22.616], [9.821, 1.039, 16.728], [8.881, 10.454, 13.709], [9.847, 2.645, 19.046], [2.932, 9.722, 22.664], [5.737, 9.713, 22.613], [3.25, 4.466, 20.84], [0.531, 4.477, 20.653], [4.387, 2.766, 18.962], [4.497, 4.517, 16.79], [2.932, 6.216, 22.657], [8.506, 0.967, 20.852], [7.032, 0.965, 22.24], [8.178, 9.718, 22.669], [10.891, 4.285, 18.46], [0.537, 0.969, 20.656], [2.148, 4.705, 17.572], [0.482, 2.729, 22.607], [3.256, 0.967, 20.848], [3.425, 6.814, 14.822], [5.787, 7.959, 20.654], [8.509, 7.972, 20.858], [3.491, 6.299, 16.788], [7.252, 6.221, 18.987], [2.783, 2.081, 15.359], [5.78, 4.463, 20.647], [2.926, 2.721, 22.658], [9.9, 8.017, 17.141], [8.74, 9.745, 17.125], [9.752, 9.719, 18.949], [5.739, 1.153, 18.528], [0.539, 7.983, 20.664], [1.893, 9.727, 18.639], [8.503, 4.473, 20.846], [4.37, 6.216, 21.13], [8.173, 2.718, 22.658], [9.621, 6.222, 21.142], [1.782, 4.47, 22.236], [0.573, 7.994, 15.336], [5.786, 0.96, 20.652], [4.34, 0.944, 17.058], [5.735, 6.209, 22.608], [5.82, 7.885, 18.541], [7.34, 0.521, 17.598], [0.73, 8.186, 18.629], [8.517, 6.322, 17.368], [5.731, 2.717, 22.605], [9.438, 4.443, 17.118], [0.517, 3.221, 15.138], [1.788, 7.972, 22.246], [1.783, 0.97, 22.241], [4.546, 6.223, 18.871], [4.372, 9.717, 21.135], [8.178, 6.214, 22.667], [9.616, 2.722, 21.133], [7.385, 8.247, 17.34], [0.488, 9.73, 22.627], [4.367, 2.717, 21.128], [9.282, 9.186, 15.121], [1.51, 10.003, 15.881], [4.938, 9.718, 19.01], [9.778, 4.552, 14.35], [8.097, 3.422, 14.688], [7.028, 4.466, 22.235], [3.332, 2.903, 17.214], [9.625, 9.722, 21.147], [3.257, 7.969, 20.851], [5.999, 4.677, 18.294], [1.481, 8.202, 13.528], [10.129, 6.189, 18.957], [7.363, 0.922, 14.351], [4.453, 8.036, 17.074], [1.128, 8.28, 11.443], [10.534, 0.889, 13.973], [5.46, 2.543, 14.949], [3.385, 9.698, 17.411], [4.416, 0.938, 15.003], [6.92, 5.438, 16.676], [9.861, 6.376, 15.168], [0.568, 0.868, 18.72], [0.556, 6.462, 11.179], [8.575, 2.535, 17.432], [2.948, 9.278, 11.738], [0.912, 1.313, 15.61], [1.751, 7.372, 16.974], [3.524, 8.141, 13.435], [2.23, 3.498, 14.064], [6.878, 2.907, 18.308], [1.986, 2.194, 12.774]]}, "run_times": ["melt and quench of 2 cells with the learned potential PET-MAD, 64 runs (163 atoms): 2,509 to 5,820 s each on 4 vCPUs (AMD EPYC, Intel Xeon).", "r²SCAN relaxation, 128 runs (163 atoms): 96 to 949 s each on 16 vCPUs (AMD EPYC, Intel Xeon).", "HSE06 single point, 4 runs (163 atoms): 372 to 1,101 s each on 16 vCPUs (AMD EPYC, Intel Xeon)."]}